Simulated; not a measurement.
{"formula": "Pb5S2I6", "space_group": "C2/m", "property": "the band gap as a Kohn–Sham gap plus an explicit derivative discontinuity", "method": {"name": "the GLLB-SC potential, starting from the crystal as relaxed in r²SCAN+rVV10", "program": "GPAW 26.7.0", "run_in": "GLLB-SC", "in_general": "Kuisma and colleagues' potential (2010) models exact exchange, and jumps when an electron is added. It runs self-consistently on the ground state's structure, in any antiferromagnetic order, without spin–orbit coupling. Against measured gaps (Tran and Blaha's list, 2017), at measured cells, ours err by 0.35 eV without bias for 29 common s–p semiconductors. They average 0.8 eV too high for 19 wide-gap insulators, and 0.9 too low for four copper(I) compounds. GPAW gives the levels and the discontinuity, and our own scripts find the band edges. Any check in JDFTx uses pseudopotentials from an atomic solver of our own, since it can't read GPAW's files."}, "values": {"band_gap_in_GLLB-SC_in_eV": 3.12, "excess_of_the_least_direct_gap_over_the_band_gap_in_GLLB-SC_in_eV": 0}, "structure": {"cell": {"a": 14.4, "b": 4.451, "c": 14.642, "beta": 98.04}, "sites": [["Pb", "2a", 0, 0, 0], ["Pb", "4i", 0.127, 0, 0.4637], ["Pb", "4i", 0.216, 0, 0.7606], ["S", "4i", 0.281, 0, 0.5951], ["I", "4i", 0.1193, 0, 0.2036], ["I", "4i", 0.3633, 0, 0.0645], ["I", "4i", 0.4268, 0, 0.3557]], "relaxed_in": "r²SCAN+rVV10", "starting_structure": "a measured one from the Crystallography Open Database"}, "notes_on_the_results": {"notes": ["Band gap in GLLB-SC, by GPAW, on the structure that r²SCAN+rVV10 gave: 3.12 eV, direct, at the zone-boundary point k = (1, 0, 0). Here k is in the reciprocal axes of the conventional cell.", "The Kohn–Sham levels lie 2.17 eV apart, and the derivative discontinuity raises the empty ones by 0.95 eV.", "Band gap in r²SCAN+rVV10 itself, by our DFT code in the ground state: 2.09 eV, direct, at the zone-boundary point k = (1, 0, 0)."]}, "run_times": {"this_calculation": ["GPAW, GLLB-SC ground state and band-edge search (13 atoms, 24 k-points): 5.7 min on 16 vCPUs (AMD EPYC)."]}}